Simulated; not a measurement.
{"formula": "NbGe2", "space_group": "P6_222", "property": "Bader charges", "method": {"name": "r²SCAN, with Bader's analysis of the density", "program": "our DFT code", "known_error": "In our tests on over 100 crystals, our DFT code's and VASP's mean charges of an element differed by 0.01 e in the median, and by about 0.3 e at most, in perchlorates, where our DFT code's match a calculation with all the electrons."}, "notes": ["A Bader charge is not an oxidation state: in a salt it's usually smaller, and in an alloy it also counts how the atoms share the space.", "Our own script averages the atoms' charges, and gives any maximum of the density on a bond between two like atoms of a non-metal or metalloid to those atoms.", "Electrons between the atoms, as in an electride, count as an atom's unless the density has a maximum there."], "structure": {"cell": {"a": 4.981, "c": 6.773}, "sites": [["Nb", "3c", 0.5, 0, 0], ["Ge", "6i", 0.1633, 0.3266, 0]], "relaxed_in": "r²SCAN", "starting_structure": "a calculated one from the Materials Project"}, "values": {"mean_charges_e": {"Nb": 0.97, "Ge": -0.48}, "mean_basin_volumes_Å3": {"Nb": 14.6, "Ge": 16.9}}, "ground_state": {"method": "r²SCAN", "program": "our DFT code", "energy_above_hull_meV_per_atom": 0, "magnetic_order": "none"}, "run_times": {"this_property": ["Our DFT code, r²SCAN single point with Bader charges (9 atoms, 800 k-points): 27 s on 4 vCPUs (AMD EPYC)."]}}